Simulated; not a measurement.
{"molecule": "GeHMe", "what": "The cross section and rate for the ionisation of hydrido(methyl)germanium by electrons, with its polarisability, in the gas", "formula": "CH4Ge", "ligands": {"Me": "methyl"}, "about": "Each species is calculated as one molecule in vacuum, in its lowest form found. Molecules are chosen to fill series, and some have never been made.", "series": ["The ions of MHMe, in the gas", "The ions of GeMeX, in the gas", "The ions of GeHX, in the gas", "The ions of GeHₙMe, in the gas", "The ions of GeH₂₋ₙMeₙ, in the gas", "The ions of GeHMeₙ, in the gas", "The ions of GeHMeClₙ, in the gas"], "method": {"structure": "The lowest form found of the neutral, a singlet, from starts that the learned potential OrbMol-v2 proposed. It was relaxed in ωB97X-D3(BJ), in PySCF.", "cross_section": "The binary-encounter-Bethe (BEB) model of Kim and Rudd (Phys. Rev. A 50, 3954), a formula with no fitted constant, on the binding and kinetic energies of Hartree–Fock orbitals from PySCF 2.15.1. Those are in def2-TZVP. The level with the largest share (96%) of the orbital that ωB97X-D3(BJ)'s ion lacks is moved to ωB97M-V's vertical ionisation energy, as is any that lies above that, and the others keep Hartree–Fock's energies, which are often too deep. The rates depend strongly on those levels, so they're rougher than the peak. It's the total over all the ions that a collision gives, but leaves out excitation followed by autoionisation. Orbitals of like energies are listed together. Atoms beyond Ne have that basis uncontracted, and SBKJC core potentials, after Huo and Kim (Chem. Phys. Lett. 319, 576). Ionisation from those cores is left out.", "on_G₀W₀'s_levels": "The same sum, on ωB97X-D3(BJ)'s orbitals in that basis, with their binding energies from PySCF's G₀W₀ (density-fitted, by analytic continuation), and with no level moved. Each estimates a band of the photoelectron spectrum, without spin–orbit coupling, though beyond about 20 eV a real band often breaks up into satellites. Levels that DFT puts deeper than 40 eV only keep DFT's energies, and are marked so. A level's make-up is Löwdin's, in the free atoms' orbitals.", "dipole_and_polarisability": "ωB97M-V without its VV10 term, in PySCF, with all electrons in x2c-TZVPPall and diffuse functions. The polarisability is the electronic part alone, from the dipole in small static fields."}, "checks_against_measurements": ["On 13 measured peak cross sections of main-group molecules (etchants, CO2 and halides of Si, Ga, Ge and Sn), BEB on Hartree–Fock's levels is off by a mean of 1.54 Å² (20.6%), and it misses the limits that were set beforehand (20% in values, 50% in their differences, and 85% of those with the right sign). Its mean signed error is -9.8%, and its largest is 3.71 Å². Its differences between related molecules are 38% off, and 10 of the 11 that are clearly not zero have the right sign. On those 13, BEB on G₀W₀'s levels is off by 22.7%, and misses the limits too. On 7 more (alcohols, oxides of nitrogen and C2H2), which are too few to judge, the two are off by 12.5% and 20.6%, or 16.1% and 19.5% with a rough value for SiMe4.", "The rates, and the cross sections away from the peak, aren't checked.", "On 240 measured photoelectron bands up to 20 eV, of 50 small closed-shell molecules with no metal (matched in order), G₀W₀ is off by a mean of 0.24 eV (1.6%) and at most 1.0 eV, which passes the limit of 3% that was set beforehand. On 58 measured first bands of closed shells, many with heavy atoms, G₀W₀ is off by a mean of 0.15 eV (1.3%) and at most 0.5 eV, which passes the limit of 3% that was set beforehand. Radicals' aren't checked.", "On 16 measured polarisabilities (of hydrides, halides, three metallocenes and OsO4), ωB97M-V is off by a mean of 0.31 Å³ (3.6%), which passes the limit of 6% that was set beforehand, as do its trends. It had no case like this one, so this counts as unchecked."], "vertical_ionisation_energy_eV": {"ωB97M-V": 8.76, "PBE0-D3(BJ)": 8.69, "r²SCAN-D4": 8.68, "B2GP-PLYP-D3(BJ)": 8.74, "CCSD(T)": 8.88}, "Hartree–Fock_orbitals_[binding_eV,kinetic_eV,electrons]": [[8.7, 14.9, 2, "moved to the ionisation energy"], [11.3, 20.1, 2], [15.0, 24.8, 4], [17.6, 12.8, 2], [25.5, 31.0, 2], [305.0, 435.9, 2]], "BEB_cross_section_Å²": {"10 eV": 0.344, "12 eV": 0.962, "15 eV": 1.98, "20 eV": 3.79, "30 eV": 6.04, "50 eV": 7.43, "70 eV": 7.43, "100 eV": 6.89, "200 eV": 5.1, "500 eV": 2.84, "1000 eV": 1.68}, "its_peak": {"eV": 59, "Å²": 7.5}, "BEB_rate_coefficient_for_Maxwellian_electrons_m³_per_s": {"kT = 2 eV": {"value": 4.6e-16, "with_the_methods'_highest_and_lowest_ionisation_energies": [4.3e-16, 4.8e-16]}, "kT = 3 eV": {"value": 2.9e-15, "with_the_methods'_highest_and_lowest_ionisation_energies": [2.7e-15, 3e-15]}, "kT = 5 eV": {"value": 1.5e-14, "with_the_methods'_highest_and_lowest_ionisation_energies": [1.5e-14, 1.5e-14]}, "kT = 10 eV": {"value": 6.4e-14, "with_the_methods'_highest_and_lowest_ionisation_energies": [6.3e-14, 6.5e-14]}}, "on_G₀W₀'s_levels": {"G₀W₀_levels_[binding_eV,kinetic_eV,electrons,make-up]": [[8.8, 15.8, 2, "53% Ge 4p, 21% Ge 4s"], [11.0, 20.6, 2, "34% C 2p, 33% H 1s"], [14.3, 25.1, 4, "58% C 2p, 36% H 1s"], [16.5, 13.2, 2, "52% Ge 4s, 23% H 1s"], [22.4, 31.2, 2, "50% C 2s, 37% H 1s"], [279.1, 435.5, 2, "99% C 1s", "DFT's"]], "BEB_cross_section_Å²": {"10 eV": 0.302, "12 eV": 0.953, "15 eV": 2.06, "20 eV": 4.03, "30 eV": 6.43, "50 eV": 7.86, "70 eV": 7.84, "100 eV": 7.26, "200 eV": 5.36, "500 eV": 2.98, "1000 eV": 1.77}, "its_peak": {"eV": 58, "Å²": 7.93}, "BEB_rate_coefficient_for_Maxwellian_electrons_m³_per_s": {"kT = 2 eV": 4.5e-16, "kT = 3 eV": 2.9e-15, "kT = 5 eV": 1.6e-14, "kT = 10 eV": 6.8e-14}, "agreement": "Its first level, at 8.85 eV, is 1% above ωB97M-V's vertical ionisation energy. Its peak is 6% above that on Hartree–Fock's levels, and its rate at kT = 3 eV is 1% above theirs."}, "in_ωB97M-V": {"dipole_moment_D": 0.65, "mean_polarisability_Å³": 7.5}, "atoms_in_ωB97X-D3(BJ)_Å": "Ge 0.000 0.000 0.000; H 1.379 -0.359 -0.713; C 0.412 -1.078 1.615; H 0.530 -2.128 1.322; H 1.372 -0.766 2.040; H -0.364 -1.007 2.378", "run_times": ["ωB97X-D3(BJ) relaxations of a neutral species, with its vibrations, and its single points in four functionals and with spin–orbit coupling, and its ions at that structure, its Hartree–Fock orbitals and its dipole in small fields, in PySCF (6 atoms): 231 s on 4 vCPUs (AMD EPYC).", "a repeat of a neutral's Hartree–Fock orbitals, in PySCF (6 atoms): 6 s on 16 vCPUs (AMD EPYC).", "ωB97X-D3(BJ) single points of a neutral and its cation, with the neutral's Hartree–Fock orbitals and G0W0 levels, in PySCF (6 atoms): 22 s on 4 vCPUs (Intel Xeon)."]}